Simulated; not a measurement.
{"series": "Core levels after adsorption of the hydrides of Si, P, S and Cl on bare W(110)", "what_changes": "the element", "about": "These values are gathered from the members' own records, and the series may have further members that aren't given here. A pair of members is compared in the methods that have both. The methods disagree on it if two put it in opposite orders, each by more than any stated margin, and it's otherwise too close to tell if one is within that margin. Signs are counted likewise. A percentage is null where the mean size is within the margin. Agreement between methods doesn't show that they're right.", "quantities": [{"quantity": "shift of the named atom's line from the free molecule's, in eV", "methods_and_checks": ["Plane-wave PAW DFT in VASP 6.6.1, as the difference of total energies with and without a core hole, corrected on a surface for the hole's periodic images. Each functional takes the same structure, which r²SCAN+rVV10 in our DFT code relaxed, mostly from a learned potential's proposal. Each element's binding energies are tied to one measured line, so the functionals' agreement on their size shows little, and it's their changes between members that test them. The runs have a frozen core, and on our test molecules r²SCAN's 2p shifts of Al, Si, P and S were on average 6 to 7% larger than all-electron PySCF's, by up to 0.6 eV, and some metals' were off by as large a share or more. A small shift whose initial- and final-state parts nearly cancel can be off by a larger one. A member with unlike atoms of an element gives the sort that its note names. Unless the quantity names an element, that atom can be of another element from one member to the next, as the one that binds comes first. Outside metals each face has its own zero, its vacuum level, so a change of binding energy between faces includes that of their potentials, and spectra wouldn't show it as it stands. Members can differ in their site and coverage, and their own records have the known errors."], "members": [{"member": "SiH4", "note": "2p3/2 of Si in SiH4, bonded to 4 H, and to 3 W of the surface; counted from free SiH4's Si bonded to 4 H; its own record has a doubt; its sort is unchecked against measurements", "r²SCAN": -2.0, "RPBE": -2.21, "PBEsol": -1.96}, {"member": "PH3", "note": "2p3/2 of P in PH3, bonded to 3 H, and to W of the surface; counted from free PH3's P bonded to 3 H; its own record has a doubt; its sort is unchecked against measurements", "r²SCAN": -1.49, "RPBE": -1.72, "PBEsol": -1.54}, {"member": "H2S", "note": "2p3/2 of S in H2S, bonded to 2 H, and to 2 W of the surface; counted from free H2S's S bonded to 2 H; its sort is unchecked against measurements", "r²SCAN": -0.97, "RPBE": -1.26, "PBEsol": -1.03}, {"member": "HCl", "note": "2p3/2 of Cl in HCl, bonded to H, and to W of the surface; counted from free HCl's Cl bonded to H; its sort is unchecked against measurements", "r²SCAN": -1.73, "RPBE": -2.01, "PBEsol": -1.79}], "agreement": {"margin": 0.1, "all methods": {"on_each_member's_sign": {"agree": 4, "disagree": 0}, "on_each_pair's_order": {"agree": 6, "disagree": 0}}, "RPBE against r²SCAN": {"on_each_member's_sign": {"agree": 4, "disagree": 0}, "on_each_pair's_order": {"agree": 6, "disagree": 0}, "mean_difference": -0.252, "mean_absolute_difference_as_percent_of_the_mean_size": 16.3, "mean_absolute_difference_in_changes_between_members_as_percent_of_their_mean_size": 8.7}, "PBEsol against r²SCAN": {"on_each_member's_sign": {"agree": 4, "disagree": 0}, "on_each_pair's_order": {"agree": 6, "disagree": 0}, "mean_difference": -0.0325, "mean_absolute_difference_as_percent_of_the_mean_size": 3.4, "mean_absolute_difference_in_changes_between_members_as_percent_of_their_mean_size": 9.3}}}, {"quantity": "shift from the substrate's own line, of a surface atom that the species has changed, in eV", "methods_and_checks": ["Plane-wave PAW DFT in VASP 6.6.1, as the difference of total energies with and without a core hole, corrected on a surface for the hole's periodic images. Each functional takes the same structure, which r²SCAN+rVV10 in our DFT code relaxed, mostly from a learned potential's proposal. Each element's binding energies are tied to one measured line, so the functionals' agreement on their size shows little, and it's their changes between members that test them. The runs have a frozen core, and on our test molecules r²SCAN's 2p shifts of Al, Si, P and S were on average 6 to 7% larger than all-electron PySCF's, by up to 0.6 eV, and some metals' were off by as large a share or more. A small shift whose initial- and final-state parts nearly cancel can be off by a larger one. A member with unlike atoms of an element gives the sort that its note names. Unless the quantity names an element, that atom can be of another element from one member to the next, as the one that binds comes first. Outside metals each face has its own zero, its vacuum level, so a change of binding energy between faces includes that of their potentials, and spectra wouldn't show it as it stands. Members can differ in their site and coverage, and their own records have the known errors."], "members": [{"member": "SiH4", "note": "4f7/2 of surface W bonded to H and 10 W, and to Si of the species; its own record has a doubt; its sort is unchecked against measurements", "r²SCAN": -0.31, "RPBE": -0.29, "PBEsol": -0.29}, {"member": "PH3", "note": "4f7/2 of surface W bonded to 10 W, and to P of the species; its own record has a doubt; its sort is unchecked against measurements", "r²SCAN": -0.42, "RPBE": -0.38, "PBEsol": -0.37}, {"member": "H2S", "note": "4f7/2 of surface W bonded to 10 W, and to S of the species; its sort is unchecked against measurements", "r²SCAN": -0.19, "RPBE": -0.19, "PBEsol": -0.18}, {"member": "HCl", "note": "4f7/2 of surface W bonded to 10 W, and to Cl of the species; its sort is unchecked against measurements", "r²SCAN": -0.12, "RPBE": -0.12, "PBEsol": -0.1}], "agreement": {"margin": 0.1, "all methods": {"on_each_member's_sign": {"agree": 3, "disagree": 0, "too_close_to_tell": 1}, "on_each_pair's_order": {"agree": 3, "disagree": 0, "too_close_to_tell": 3}}, "RPBE against r²SCAN": {"on_each_member's_sign": {"agree": 4, "disagree": 0}, "on_each_pair's_order": {"agree": 3, "disagree": 0, "too_close_to_tell": 3}, "mean_difference": 0.015, "mean_absolute_difference_as_percent_of_the_mean_size": 5.8, "mean_absolute_difference_in_changes_between_members_as_percent_of_their_mean_size": 13.7}, "PBEsol against r²SCAN": {"on_each_member's_sign": {"agree": 3, "disagree": 0, "too_close_to_tell": 1}, "on_each_pair's_order": {"agree": 4, "disagree": 0, "too_close_to_tell": 2}, "mean_difference": 0.025, "mean_absolute_difference_as_percent_of_the_mean_size": 9.6, "mean_absolute_difference_in_changes_between_members_as_percent_of_their_mean_size": 11.8}}}]}